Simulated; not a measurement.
{"formula": "Ru2Si", "space_group": "Pnma", "property": "surface energy and work function", "of": {"face": "(1 0 0)", "termination": "Si, with Ru at 0.18 Å beneath it as cut"}, "method": {"name": "r²SCAN on a slab", "program": "dft", "known_error": "In our r²SCAN tests, work functions were 0.2 eV too low on average and up to 0.7 (37 faces of 16 crystals), and five elements' mean surface energies within 21% of measurement; compounds' are untested."}, "notes": ["The surface stress is rough: in our test on one face of a metal, it went from 0.8 to 1.9 N/m with the mesh and the thickness.", "The cut breaks 40.5 Ru–Si (2.44 to 2.87 Å) and 27.0 Ru–Ru (2.69 to 2.83 Å) bonds per nm², for the two new faces together.", "The slab is bare and stoichiometric. A learned potential (PET-OMat) chose its cut and starting positions, from which r²SCAN relaxed it. A reconstruction may have been missed, and no other thickness was tried."], "structure": {"cell": {"a": 5.263, "b": 4.004, "c": 7.394}, "sites": [["Ru", "4c", 0.0142, 0.25, 0.2124], ["Ru", "4c", 0.1671, 0.25, 0.5651], ["Si", "4c", 0.2003, 0.25, 0.9021]], "relaxed_in": "r²SCAN", "starting_structure": "a calculated one from the Materials Project", "slab": {"atoms": 24, "thickness_A": 10.5, "surface_cell": {"a": 4.0, "b": 7.39, "gamma": 90.0}}}, "values": {"surface_energy_J_per_m2": 2.7, "work_function_eV": 4.77, "tensile_surface_stress_averaged_over_directions_N_per_m": 2.0, "outer_atoms_move_out_from_slab_middle_A": {"Si": -0.29}}, "ground_state": {"method": "r²SCAN", "program": "dft", "energy_above_hull_meV_per_atom": 39, "magnetic_order": "none"}, "notes_on_the_results": {"notes": ["Another cut of this face gives 2.65 J/m²."]}, "run_times": {"this_property": ["The learned potential PET-OMat, first guess at the structure, which DFT may not use (12 atoms): 8 s on 4 vCPUs (Intel Xeon).", "The learned potential PET-OMat, screening and relaxations of candidate slabs, 3 runs (at most 112 atoms): from 37 s (1 face) to 2.1 min (14 faces) on 16 vCPUs, summing to 3.6 min.", "r²SCAN relaxation in a fixed cell, 4 runs (cell with vacuum): from 2.0 min (24 atoms, 63 k-points, 5 steps) to 9.7 min (60 atoms, 20 k-points, 10 steps) on 16 vCPUs, summing to 17 min.", "r²SCAN single point, 6 runs: from 26 s (24 atoms, 112 k-points, cell with vacuum) to 3.9 min (60 atoms, 48 k-points, cell with vacuum) on 16 vCPUs, summing to 6.5 min.", "r²SCAN single point (12 atoms, 1,386 k-points): 40 s on 4 vCPUs (AMD EPYC).", "Together these used 7.3 vCPU-hours.", "These runs were for 4 cuts of its faces together."]}}